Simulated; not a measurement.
{"formula": "Li3Cu3MnO8", "space_group": "R-3m", "property": "relaxed structure and formation energy", "method": {"name": "r²SCAN+U (U = 3 eV on Cu and 1.7 eV on Mn)", "program": "dft", "known_error": "On oxides, oxysalts and halides of mono- and divalent Cu in our tests, each left out of the fit of its elements' energies, it missed measured formation enthalpies by 0.02 eV per atom on average. Its competing phases and elements may have used any of our builds. Put on one zero, their energies agreed within 0.13 meV per atom in nine of ten, but about one magnetic run in fifty ended in another state."}, "notes": ["A learned potential took the relaxation's first steps, and DFT finished it. No distortion of lower symmetry was looked for, except any that an order of spins or orbitals brings, so the crystal may be unstable against one.", "The hull is built from a list of measured and predicted phases of these elements, in the same method. Most of those were relaxed by a learned potential and then loosely by DFT, which in a few left the potential's cell as it was.", "The energies of the metals with a U, and of O₂, F₂ and Cl₂, each have a shift that is fitted to measured formation enthalpies.", "A label such as O1 counts that element's sites, in the structure's order.", "The formation energy is relative to bcc Li, Cu's fitted energy, Mn's fitted energy and O₂'s fitted energy.", "Our list of phases has no other structure of this formula, so none was compared.", "The relaxed crystal is itself among the listed phases, one from the Materials Project.", "Its gap is called direct or indirect in the zone of the magnetic cell, which is twice as large as the crystal's primitive cell and folds its bands.", "In our tests on ten oxides and oxychlorides of divalent Cu, the gap in r²SCAN with a U missed measured ones by 0.4 eV on average, and was from 1.0 too narrow to 0.4 too wide.", "r²SCAN+U can choose the wrong magnetic order, or give one to a crystal that really has none.", "Where Cu is beyond divalent, the gap and the moments can be false: r²SCAN with a U gave both to LaCuO₃, whose films are paramagnetic metals (Wang et al., arXiv:2504.07369, 2025)."], "values": {"formation_energy_eV_per_atom": -1.371, "energy_above_hull_meV_per_atom": 61, "band_gap_eV": 1.21, "gap_is_direct": false, "least_direct_gap_eV": 1.25, "density_g_per_cm3": 4.76, "volume_Å3_per_atom": 9.17, "magnetic_order": "antiferromagnetic", "kind_of_order_is_decided_in_this_method": true, "net_moment_μB_per_formula_unit": 0.0, "dimensions_of_bonding": 3, "is_polar": false, "nearest_neighbours_Å": {"Mn–O": 1.89, "Cu–O": 1.98, "Li–O": 2.11}, "neighbours": {"Li": "6 O (4 at 2.11 and 2 at 2.12 Å) [LiO₆ octahedron, angles 81 to 99°]", "Cu": "6 O (2 at 1.98 and 4 at 2.00 Å) [CuO₆ octahedron, angles 82 to 98°]", "Mn": "6 O at 1.89 Å [MnO₆ octahedron]", "O1": "3 Cu at 1.98 Å and 3 Li at 2.12 Å", "O2": "1 Mn at 1.89 Å, 2 Cu at 2.00 Å and 2 Li at 2.11 Å"}, "shortest_distances_of_other_pairs_Å": {"Li–Li": 2.88, "Cu–Cu": 2.88, "Cu–Mn": 2.88, "Li–Cu": 2.91, "Li–Mn": 2.91}, "lowest_mixture_of_other_formulas": [{"formula": "Li2MnO3", "space_group": "C2/m", "share_of_atoms": 0.4, "formation_energy_eV_per_atom": -2.198, "structure_is_from": "the Materials Project"}, {"formula": "CuO", "space_group": "C2/c", "share_of_atoms": 0.267, "formation_energy_eV_per_atom": -0.813, "structure_is_from": "the Materials Project"}, {"formula": "LiCuO2", "space_group": "P2_1/c", "share_of_atoms": 0.267, "formation_energy_eV_per_atom": -1.26, "structure_is_from": "OQMD"}, {"formula": "O2", "share_of_atoms": 0.067}], "energy_above_that_mixture_meV_per_atom": 61}, "structure": {"cell": {"a": 5.762, "c": 14.357}, "sites": [["Li", "9d", 0.5, 0, 0.5], ["Cu", "9e", 0.5, 0, 0], ["Mn", "3a", 0, 0, 0], ["O", "6c", 0, 0, 0.258], ["O", "18h", 0.1581, 0.8419, 0.0725]], "relaxed_in": "r²SCAN+U (U = 3 eV on Cu and 1.7 eV on Mn)", "before_relaxation": {"source": "a calculated one from the Alexandria database", "space_group": "R-3m", "cell": {"a": 5.854, "c": 14.63}, "sites": [["Li", "9d", 0.5, 0, 0.5], ["Cu", "9e", 0.5, 0, 0], ["Mn", "3a", 0, 0, 0], ["O", "6c", 0, 0, 0.2588], ["O", "18h", 0.1578, 0.8422, 0.073]]}}, "notes_on_the_results": {"notes": ["Through its 6 O, Li shares edges with 4 Li, 4 Cu and 2 Mn, and corners with 6 Cu. Through its 6 O, Cu shares edges with 4 Li, 4 Cu and 2 Mn, and corners with 6 Li. Through its 6 O, Mn shares edges with 6 Li and 6 Cu.", "Occupations of the d shells' natural orbitals, out of 1 for each spin, with U = 3 eV on Cu and 1.7 eV on Mn: Cu, majority 1.00 × 3, 0.99 × 2 and minority 1.00 × 3, 0.57, 0.54; Mn, majority 0.99 × 3, 0.51 × 2 and minority 0.33 × 2, 0.12 × 3."]}, "run_times": {"relaxation_and_ground_state": ["The learned potential PET-OMat, first guess at the structure, which DFT may not use (15 atoms): 11 s on 4 vCPUs (AMD EPYC).", "r²SCAN+U single point, 10 runs: from 6 s (15 atoms, 4×4×4 k-mesh, spin-polarised) to 20 s (15 atoms, 108 k-points, spin-polarised, light settings) on 4 vCPUs, summing to 2.3 min.", "r²SCAN+U single point, 8 runs (spin-polarised): from 7 s (30 atoms, 49 k-points, light settings) to 26 s (30 atoms, 54 k-points, light settings) on 16 vCPUs (Intel Xeon), summing to 2.0 min.", "r²SCAN+U relaxation, 3 runs (spin-polarised, 6 steps): from 7 s (15 atoms, 5×5×5 k-mesh) to 13 s (30 atoms, 32 k-points) on 16 vCPUs (Intel Xeon), summing to 29 s.", "r²SCAN+U single point with band energies, 2 runs (30 atoms, 200 k-points, spin-polarised): 24 s (bands at 20 k-points) and 27 s (bands at 39 k-points) on 16 vCPUs (Intel Xeon).", "Together these used 63 vCPU-minutes."]}}